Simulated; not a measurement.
{"property": "formation energy and charge levels of a defect in a 2D semiconductor or insulator", "host": "monolayer MoSe₂ (2H)", "formula": "MoSe2", "defect": "Zn on a site of Mo beside O on a site of Se", "symbol": "Zn_Mo–O_Se", "series": ["Atoms on a site of Mo, beside O on a site of Se, in monolayer MoSe₂, with what is put in changing", "Monolayers with Zn on the site of a cation beside O on the site of an anion, with the host changing"], "method": "Plane-wave PAW DFT in our DFT code, on a free-standing monolayer that repeats only in its plane, with no symmetry and no vibrations. r²SCAN+rVV10 made 121 rough relaxations in a cell of 48 sites at one k-point, from different sites, remade bonds, random moves and net spins, and from the lowest neutral shapes among 120 relaxations in a learned potential. The search had no starts from the learned potential PET-MAD. In 3,051 other cases its starts gave a neutral form over 0.1 eV (4% of a typical gap) below the other first starts' in 1.0%, and such a form of another defect in 2.4%. That test covered only neutral states. r²SCAN+rVV10 relaxed the lowest few at each charge in the main cell of 108 sites at Γ, and HSE06, which has no dispersion here, relaxed the lowest few of those, and each charge's shape at the next. r²SCAN+rVV10 also tried HSE06's lowest. rev-vdW-DF2 relaxed only r²SCAN+rVV10's lowest, or failing that HSE06's. Each of these three functionals has its own lattice, which is held. Forces were brought under 0.025 eV/Å. The charges from −2 to +2 were tried. The screened hybrid is a single point on HSE06's structure. It is r²SCAN with a share of exact exchange that follows the sheet's calculated screening, from 6% at short range to 100% at long range. Spin–orbit coupling is only in the values that name it, which are single points with any moment along the normal. Each listed charge's lowest state in the main cell was tested by our DFT code's search for lower electronic states. A charged cell is corrected to a lone defect by our own form of the dielectric-slab correction (after Komsa and others, Phys. Rev. X 4, 031044), with r²SCAN+rVV10's static polarisabilities and the far atoms' potentials.", "lab_check_and_known_error": "This kind missed its lab check for levels, sites and ionisation energies, and passed it for the type of doping. The levels were measured by tunnelling in Mo and W dichalcogenides on substrates, while these sheets are free, and are themselves uncertain by 0.1 to 0.35 eV. With spin–orbit shifts added, HSE06's one-electron levels missed 21 measured depths by 0.30 eV on average (14% of the gap, against a mark of 10%), mostly by being shallower, and ordered 87% of clearly different pairs rightly. Its charge transition levels missed 12 by 0.29 eV (15%), the screened hybrid's by 0.27 (14%), and both ordered only 55% rightly. HSE06 had the measured type of doping in 24 of 26 cases, and the site, shape or spin in 10 of 14, some of them measured on thicker crystals, and two hosts' ionisation energies missed by 3% on average. Before doubtful measurements were set aside those were 25 of 29, 10 of 15 and, for three hosts, 6%. No formation energy was checked against a measurement. In r²SCAN+rVV10, and mostly in Mo and W dichalcogenides, a cell about twice as large moved formation energies and levels by 0.02 eV on average (under 1% of the mean energy or gap), though a shallow carrier's can move by 0.2. In that functional VASP repeated 49 formation energies to 0.02 eV on average (0.7% of their mean size), and 99 levels to under 0.01 eV (0.3% of the gap). In 59 cases from across this kind, a search with three times the starts found an HSE06 state that was over 0.1 eV lower (4% of a typical gap) at 10 of 195 charges, by up to 0.85 eV, though at none in a Mo or W dichalcogenide.", "definitions": "A defect counts as named while its guests stay near their sites and no other atom leaves its own by most of a bond. Other defects of the same atoms, such as swaps, weren't searched in full. Charge transition levels are thermodynamic, between the lowest shapes and spins found at each charge, and include the weakly screened energy of charging a sheet in vacuum. Of the band gaps, only the screened hybrid's and G₀W₀'s have that energy too, so a level just beyond another method's edge (a negative depth) can be inside a free sheet's gap. The screened hybrid's depths can be a few tenths of an eV too large, as its gap is mostly wider than G₀W₀'s and lacks spin–orbit coupling. A substrate or a dielectric would narrow the gap, and make donors and acceptors shallower. A carrier spreads over the cell if its mean weight on the outer half of the atoms is over 60% of that on all. A charge that is only such a carrier isn't counted, and a method that doesn't hold a charge has no value for its levels. A defect that is positive at mid-gap acts as a donor, and one that is negative as an acceptor, while a neutral one may still be a deep trap. There two charges are given where a level lies within 0.1 eV, and a neutral defect's spread carrier counts as given up. The screening length is 2π times the in-plane polarisability. One-electron levels are Kohn–Sham eigenvalues above that method's valence band, aligned by the far atoms with no charge correction. They're among the ten bands on either side of the last filled one, less those that spread over the cell. Without spin or spin–orbit coupling each holds two electrons. HSE06's solid reservoirs have r²SCAN+rVV10's cells, which are scaled to its own minimum unless they hold layers, chains or molecules. In a limit that is rich in one of the host's elements, the monolayer sets the other's, and no further compound is considered. A method in which the monolayer is unstable against its elements has no such limits. Heights count from the bent sheet, and nearest atoms are in Å from the defect's middle, with z along the normal. Moments are Hirshfeld's. A small v is a vacancy.", "notes": ["Zn_Mo–O_Se(0) is counted, in r²SCAN+rVV10 and the runs that start from it, with a net spin of 2 μB.", "Zn_Mo–O_Se(0) has another spin within 0.05 eV in HSE06, so its spin is undecided.", "Zn_Mo–O_Se(0) has opposed moments in HSE06, which favours them, so it may be a broken-symmetry stand-in for the true spin state. Its largest moment is 0.5 μB there, and 0.4 in r²SCAN+rVV10.", "Zn_Mo–O_Se(-1) has another spin within 0.05 eV in HSE06, so its spin is undecided.", "Zn_Mo–O_Se(-2) has another spin within 0.05 eV in HSE06, so its spin is undecided.", "Zn_Mo–O_Se(-2) has opposed moments in HSE06, which favours them, so it may be a broken-symmetry stand-in for the true spin state. Its largest moment is 0.6 μB there, and 0.5 in r²SCAN+rVV10.", "In r²SCAN+rVV10 the level to the charge +2 lies well inside the valence band, and isn't listed.", "In HSE06 the charge -2 is stable over less than 0.15 eV, which is within the method's error."], "host_values": {"lattice_constants_Å": {"HSE06": [3.281], "r²SCAN+rVV10": [3.304], "rev-vdW-DF2": [3.304]}, "bonds_in_HSE06_Å": {"Mo–Se": [2.51]}, "band_gap_eV": {"HSE06": 1.98, "screened hybrid": 2.44, "r²SCAN+rVV10": 1.57, "rev-vdW-DF2": 1.49, "r²SCAN+rVV10 with spin–orbit coupling": 1.46, "G₀W₀ from r²SCAN, on HSE06's structure": 2.18}, "valence_band_from_the_vacuum_eV": {"HSE06": -5.72, "screened hybrid": -5.99, "r²SCAN+rVV10": -5.58, "rev-vdW-DF2": -5.53, "r²SCAN+rVV10 with spin–orbit coupling": -5.48}, "static_screening_length_in_r²SCAN+rVV10_Å": 49.5, "carriers_trapped_by_the_perfect_sheet": {"about": "In the same cells and methods, the sheet with no defect was searched for a pair of holes or of electrons that traps itself, from joined atoms and broken bonds, and in HSE06 for a single carrier, from a few distortions. A positive depth means that they are lower trapped than in the band, and a negative one that the state is metastable. No barrier to trapping was calculated, and none of this was checked against a measurement.", "states": [{"carriers": "an electron", "structure_in_HSE06": "No bond is made or broken. The largest moment is 0.53 μB, on Mo.", "transition": "(0/-1)", "below_the_conduction_band_eV": {"HSE06": -0.29, "screened hybrid": -0.07}}]}, "formation_energy_eV_per_formula_unit": {"HSE06": -2.31, "r²SCAN+rVV10": -2.05, "rev-vdW-DF2": -1.85}}, "formation_energy_when_neutral_eV": {"caution": "Some of these results are doubtful; see the notes after them.", "from hcp Zn, O₂ gas, bcc Mo and solid Se (P3_121)": {"HSE06": 3.31, "r²SCAN+rVV10": 2.63, "rev-vdW-DF2": 2.57}, "on the two limits": "They are lower bounds, since a guest's own compounds with the host's elements may form first, which can raise them by several eV.", "Mo-rich, with Zn from hcp Zn and O from O₂ gas": {"HSE06": 2.16, "r²SCAN+rVV10": 1.61, "rev-vdW-DF2": 1.65}, "Se-rich, with Zn from hcp Zn and O from O₂ gas": {"HSE06": 1.0, "r²SCAN+rVV10": 0.58, "rev-vdW-DF2": 0.73}, "notes_on_the_results": {"caution": ["At the charge 0, r²SCAN+rVV10 has another shape or spin than HSE06, and rev-vdW-DF2 starts from that."]}}, "energy_to_part_it_into_its_two_neutral_defects_eV": {"HSE06": 0.37, "r²SCAN+rVV10": 0.32, "rev-vdW-DF2": 0.29}, "charge_with_the_Fermi_level_at_mid_gap": {"HSE06": "0 or -1", "screened hybrid": "0 or -1", "r²SCAN+rVV10": "0 or -1", "rev-vdW-DF2": "0"}, "charges_stable_within_the_gap": {"HSE06": [1, 0, -1, -2], "screened hybrid": [1, 0, -1, -2]}, "charge_transition_levels": [{"transition": "(+1/0)", "caution": "Some of these results are doubtful; see the notes after them.", "from_the_vacuum_eV": {"HSE06": -5.54, "screened hybrid": -5.51, "r²SCAN+rVV10": -5.55, "rev-vdW-DF2": -5.45, "r²SCAN+rVV10 with spin–orbit coupling": -5.54}, "above_the_valence_band_eV": {"HSE06": 0.18, "screened hybrid": 0.47, "r²SCAN+rVV10": 0.03, "rev-vdW-DF2": 0.08, "r²SCAN+rVV10 with spin–orbit coupling": -0.05}, "below_the_conduction_band_eV": {"HSE06": 1.79, "screened hybrid": 1.96, "r²SCAN+rVV10": 1.54, "rev-vdW-DF2": 1.41, "r²SCAN+rVV10 with spin–orbit coupling": 1.52}, "notes_on_the_results": {"caution": ["At the charge 0, r²SCAN+rVV10 has another shape or spin than HSE06, and rev-vdW-DF2 starts from that."]}}, {"transition": "(0/-1)", "caution": "Some of these results are doubtful; see the notes after them.", "from_the_vacuum_eV": {"HSE06": -4.73, "screened hybrid": -4.75, "r²SCAN+rVV10": -4.73, "rev-vdW-DF2": -4.67, "r²SCAN+rVV10 with spin–orbit coupling": -4.72}, "above_the_valence_band_eV": {"HSE06": 0.99, "screened hybrid": 1.23, "r²SCAN+rVV10": 0.85, "rev-vdW-DF2": 0.87, "r²SCAN+rVV10 with spin–orbit coupling": 0.76}, "below_the_conduction_band_eV": {"HSE06": 0.98, "screened hybrid": 1.2, "r²SCAN+rVV10": 0.72, "rev-vdW-DF2": 0.63, "r²SCAN+rVV10 with spin–orbit coupling": 0.7}, "notes_on_the_results": {"caution": ["At the charge 0, r²SCAN+rVV10 has another shape or spin than HSE06, and rev-vdW-DF2 starts from that."]}}, {"transition": "(-1/-2)", "from_the_vacuum_eV": {"HSE06": -3.79, "screened hybrid": -3.79, "r²SCAN+rVV10": -3.83, "rev-vdW-DF2": -3.89, "r²SCAN+rVV10 with spin–orbit coupling": -3.83}, "above_the_valence_band_eV": {"HSE06": 1.94, "screened hybrid": 2.19, "r²SCAN+rVV10": 1.75, "rev-vdW-DF2": 1.64, "r²SCAN+rVV10 with spin–orbit coupling": 1.65}, "below_the_conduction_band_eV": {"HSE06": 0.04, "screened hybrid": 0.24, "r²SCAN+rVV10": -0.18, "rev-vdW-DF2": -0.15, "r²SCAN+rVV10 with spin–orbit coupling": -0.19}}], "agreement_of_the_methods": "HSE06, r²SCAN+rVV10 and rev-vdW-DF2 agree on the sign of the formation energy from the elements, and span 0.74 eV, or 22% of the largest. HSE06, screened hybrid, r²SCAN+rVV10 and rev-vdW-DF2 agree on its charge at mid-gap, though a level lies close to there. From the vacuum, the 4 functionals' (+1/0) levels span 0.10 eV, or 5% of HSE06's gap. From the vacuum, the 4 functionals' (0/-1) levels span 0.08 eV, or 4% of HSE06's gap. From the vacuum, the 4 functionals' (-1/-2) levels span 0.10 eV, or 5% of HSE06's gap.", "states": [{"charge": 1, "method": "HSE06", "net_spin_μB": 1, "structure": "One Zn lies 1.16 Å along the normal and 0.20 Å sideways from a site of Mo, with 1 O at 1.93 Å and 2 Se at 2.37 Å. From it, that site's other neighbours are 3 Se at 3.19 (×2) and 3.75 Å. One O lies 0.74 Å inwards and 0.21 Å sideways from a site of Se, with 1 Zn at 1.93 Å and 2 Mo at 2.01 Å. The two sites are 2.52 Å apart. The sheet bends by 0.2 Å across the cell. The Zn and the O are 1.94 Å apart.", "largest_moments_μB": ["Mo 0.43", "Mo 0.43", "Se 0.10"], "Bader_charges_e": ["Zn +0.98", "O -1.16"], "one_electron_levels_in_the_gap_eV": {"HSE06": ["0.04: up, filled, 65% on Mo, 35% on Se", "0.91 (×2): up, empty, 61% on Mo, 35% on Se", "1.77: up, empty, 79% on Mo, 20% on Se", "0.80: down, empty, 64% on Mo, 32% on Se", "0.90: down, empty, 57% on Mo, 40% on Se", "1.20: down, empty, 66% on Mo, 30% on Se"], "r²SCAN+rVV10 with spin–orbit coupling": ["0.01: filled", "0.36: empty", "0.42: empty", "0.45 (×2): empty", "0.63: empty", "1.29: empty"]}, "charge_correction_eV": 0.69, "nearest_atoms": ["Zn 0.00 -0.57 1.20", "O 0.00 1.34 0.87", "Mo 1.52 2.13 -0.18", "Mo -1.52 2.13 -0.18", "Se -1.54 -1.65 -1.36", "Se 1.55 -1.65 -1.36", "Se -1.89 -1.81 1.93", "Se 1.89 -1.81 1.92", "Se 0.00 1.38 -2.01", "Se -1.60 3.95 1.55", "Se 1.60 3.95 1.55", "Se 3.15 1.16 1.57", "Se -3.15 1.16 1.57", "Mo 3.34 -0.81 0.03", "Mo -3.33 -0.81 0.03", "Mo 1.68 -3.66 0.15", "Mo -1.67 -3.66 0.15", "Mo 0.00 4.95 -0.11"], "next_states_found": [{"higher_by_eV": {"HSE06": 0.05}, "net_spin_μB": 1, "structure": "One Zn lies 0.79 Å along the normal and 0.14 Å sideways from a site of Mo, with 4 Se at 2.41 (×2), 2.45 and 2.67 Å and 1 Mo at 3.28 Å. From it, that site's other neighbours are 1 Se at 3.12 Å. One O lies 0.68 Å inwards and 0.35 Å sideways from a site of Se, with 2 Mo at 1.93 and 1.95 Å. The two sites are 2.52 Å apart. The sheet bends by 0.2 Å across the cell. The Zn and the O are 2.90 Å apart."}, {"higher_by_eV": {"HSE06": 0.18}, "net_spin_μB": 3, "structure": "One Zn lies 0.24 Å sideways from a site of Mo, with 1 O at 2.12 Å, 5 Se at 2.58, 2.60 (×2) and 2.65 (×2) Å and 3 Mo at 3.07, 3.14 and 3.29 Å. One O lies 0.72 Å inwards and 0.23 Å sideways from a site of Se, with 2 Mo at 1.96 and 2.03 Å and 1 Zn at 2.12 Å. The two sites are 2.51 Å apart. The Zn and the O are 2.13 Å apart."}]}, {"charge": 0, "method": "HSE06", "net_spin_μB": 0, "structure": "One Zn lies 0.67 Å along the normal and 0.17 Å sideways from a site of Mo, with 4 Se at 2.44 (×2), 2.47 and 2.56 Å and 2 Mo at 3.22 and 3.30 Å. From it, that site's other neighbours are 1 Se at 3.19 Å. One O lies 0.71 Å inwards and 0.29 Å sideways from a site of Se, with 2 Mo at 1.88 and 2.01 Å. The two sites are 2.51 Å apart. The sheet bends by 0.2 Å across the cell. The Zn and the O are 2.71 Å apart.", "largest_moments_μB": ["Mo 0.50", "Mo -0.45", "Mo -0.43", "Mo 0.35", "Mo -0.06", "Mo -0.05"], "Bader_charges_e": ["Zn +0.84", "O -1.04"], "one_electron_levels_in_the_gap_eV": {"HSE06": ["0.19: up, filled, 63% on Mo, 33% on Se", "1.03: up, empty, 64% on Mo, 31% on Se", "1.33: up, empty, 66% on Mo, 28% on Se", "1.85: up, empty, 74% on Mo, 25% on Se", "0.10: down, filled, 66% on Mo, 31% on Se", "1.11: down, empty, 62% on Mo, 33% on Se", "1.29: down, empty, 66% on Mo, 28% on Se", "1.86: down, empty, 77% on Mo, 22% on Se"], "r²SCAN+rVV10 with spin–orbit coupling": ["0.04: filled", "0.17: filled", "0.58 (×2): empty", "0.66: empty", "0.91: empty", "1.21: empty"]}, "nearest_atoms": ["Zn 0.08 -1.08 -0.81", "O -0.08 1.08 0.82", "Mo -1.54 1.86 -0.08", "Mo 1.49 1.83 -0.18", "Se 1.37 -1.92 1.24", "Se 1.84 -2.22 -2.04", "Se -1.89 -2.16 -1.74", "Se -0.08 1.06 -2.02", "Se -1.79 -2.08 1.58", "Se -3.18 0.80 1.60", "Se 1.55 3.62 1.57", "Se -1.67 3.67 1.62", "Se 3.08 0.77 1.48", "Mo 3.25 -1.10 -0.21", "Mo 1.61 -3.99 -0.18", "Mo -3.42 -1.19 0.04", "Mo -1.78 -4.03 -0.05", "Mo -0.08 4.63 -0.07", "Se 3.20 0.85 -1.78"], "next_states_found": [{"higher_by_eV": {"HSE06": 0.01}, "net_spin_μB": 2, "structure": "One Zn lies 0.64 Å along the normal and 0.17 Å sideways from a site of Mo, with 4 Se at 2.44 (×2), 2.47 and 2.55 Å and 2 Mo at 3.22 and 3.30 Å. From it, that site's other neighbours are 1 Se at 3.17 Å. One O lies 0.71 Å inwards and 0.29 Å sideways from a site of Se, with 2 Mo at 1.88 and 2.01 Å. The two sites are 2.52 Å apart. The sheet bends by 0.2 Å across the cell. The Zn and the O are 2.71 Å apart."}, {"higher_by_eV": {"HSE06": 0.01}, "net_spin_μB": 2, "structure": "One Zn lies 0.70 Å along the normal and 0.17 Å sideways from a site of Mo, with 1 O at 1.98 Å, 3 Se at 2.42 (×2) and 2.65 Å and 2 Mo at 3.26 Å. From it, that site's other neighbours are 2 Se at 3.14 and 3.37 Å. One O lies 0.74 Å inwards and 0.20 Å sideways from a site of Se, with 1 Zn at 1.98 Å and 2 Mo at 1.99 and 2.02 Å. The two sites are 2.52 Å apart. The sheet bends by 0.2 Å across the cell. The Zn and the O are 1.97 Å apart."}]}, {"charge": -1, "method": "HSE06", "net_spin_μB": 3, "structure": "One Zn lies 0.18 Å along the normal and 0.11 Å sideways from a site of Mo, with 1 O at 2.07 Å, 5 Se at 2.55 (×2), 2.67 (×2) and 2.87 Å and 2 Mo at 3.20 Å. One O lies 0.73 Å inwards and 0.16 Å sideways from a site of Se, with 2 Mo at 2.01 Å and 1 Zn at 2.07 Å. The two sites are 2.51 Å apart. The Zn and the O are 2.07 Å apart.", "largest_moments_μB": ["Mo 0.49", "Mo 0.49", "Mo 0.47", "Mo 0.47", "Mo 0.42", "Mo 0.42", "Se 0.07"], "Bader_charges_e": ["Zn +0.99", "O -1.13"], "one_electron_levels_in_the_gap_eV": {"HSE06": ["0.23 (×2): up, filled, 60% on Se, 37% on Mo", "0.34 (×2): up, filled, 58% on Mo, 36% on Se", "1.63: up, empty, 75% on Mo, 24% on Se", "0.04: down, filled, 66% on Se, 26% on Mo", "0.35: down, filled, 85% on Se, 10% on Mo, 5% on Zn", "1.33: down, empty, 65% on Mo, 31% on Se", "1.46: down, empty, 64% on Mo, 33% on Se", "1.66: down, empty, 70% on Mo, 24% on Se"], "r²SCAN+rVV10 with spin–orbit coupling": ["0.00: filled", "0.17: filled", "0.20: filled", "0.29 (×2): filled", "0.33: filled", "0.82: empty", "0.94: empty", "1.08: empty", "1.25: empty"]}, "charge_correction_eV": 0.76, "nearest_atoms": ["Zn 0.00 -0.97 0.14", "O 0.00 0.97 0.85", "Mo -1.52 1.82 -0.14", "Mo 1.52 1.82 -0.14", "Se -1.68 -2.05 -1.62", "Se 1.68 -2.05 -1.63", "Se 1.73 -2.04 1.68", "Se -1.73 -2.04 1.68", "Se 0.00 0.97 -1.97", "Se 3.15 0.83 1.56", "Se -3.15 0.83 1.56", "Se -1.60 3.64 1.58", "Se 1.60 3.64 1.58", "Mo -3.35 -1.11 -0.02", "Mo 3.35 -1.11 -0.02", "Mo 1.72 -3.97 0.01", "Mo -1.72 -3.97 0.01", "Mo 0.00 4.63 -0.08"], "next_states_found": [{"higher_by_eV": {"HSE06": 0.01}, "net_spin_μB": 1, "structure": "One Zn lies 0.12 Å sideways from a site of Mo, with 1 O at 2.12 Å, 5 Se at 2.59 (×2), 2.63 (×2) and 2.78 Å and 2 Mo at 3.18 Å. One O lies 0.74 Å inwards and 0.17 Å sideways from a site of Se, with 2 Mo at 2.00 Å and 1 Zn at 2.12 Å. The two sites are 2.51 Å apart. The Zn and the O are 2.12 Å apart. Its moments are opposed (a broken-symmetry state), so this isn't a true gap between multiplets."}]}, {"charge": -2, "method": "HSE06", "net_spin_μB": 2, "structure": "One Zn lies 0.30 Å along the normal and 0.08 Å sideways from a site of Mo, with 1 O at 2.04 Å, 4 Se at 2.50 (×2), 2.64 and 2.66 Å and 2 Mo at 3.25 and 3.27 Å. From it, that site's other neighbours are 1 Se at 3.11 Å. One O lies 0.79 Å inwards and 0.16 Å sideways from a site of Se, with 2 Mo at 2.00 Å and 1 Zn at 2.04 Å. The two sites are 2.52 Å apart. The Zn and the O are 2.04 Å apart.", "largest_moments_μB": ["Mo 0.57", "Mo 0.56", "Mo 0.42", "Mo 0.34", "Mo -0.32", "Mo 0.30", "Se 0.08"], "Bader_charges_e": ["Zn +0.99", "O -1.13"], "one_electron_levels_in_the_gap_eV": {"HSE06": ["0.03: up, filled, 55% on Se, 39% on Mo", "0.31: up, filled, 64% on Se, 31% on Mo, 5% on Zn", "0.48 (×2): up, filled, 48% on Mo, 48% on Se", "0.63: up, filled, 66% on Mo, 28% on Se", "1.83: up, empty, 71% on Mo, 27% on Se", "0.08: down, filled, 63% on Se, 32% on Mo", "0.45: down, filled, 83% on Se, 11% on Mo, 5% on Zn", "0.63: down, filled, 61% on Mo, 36% on Se", "1.63: down, empty, 67% on Mo, 28% on Se", "1.67: down, empty, 64% on Mo, 33% on Se"], "r²SCAN+rVV10 with spin–orbit coupling": ["0.02: filled", "0.06: filled", "0.31: filled", "0.41 (×2): filled", "0.47: filled", "0.59 (×2): filled", "1.12 (×2): empty"]}, "charge_correction_eV": 2.95, "nearest_atoms": ["Zn 0.00 -0.99 0.27", "O 0.00 0.99 0.78", "Mo 1.51 1.87 -0.19", "Mo -1.52 1.85 -0.19", "Se 1.61 -2.00 -1.55", "Se -1.63 -2.02 -1.56", "Se 1.73 -2.04 1.73", "Se -1.74 -2.04 1.73", "Se 0.00 1.08 -2.06", "Se 3.12 0.85 1.54", "Se -3.14 0.84 1.54", "Se -1.60 3.66 1.55", "Se 1.59 3.67 1.56", "Mo -3.34 -1.11 -0.02", "Mo 3.34 -1.12 -0.01", "Mo 1.66 -3.98 0.06", "Mo -1.68 -3.97 0.05", "Mo 0.00 4.66 -0.10"], "next_states_found": [{"higher_by_eV": {"HSE06": 0.02}, "net_spin_μB": 0, "structure": "One Zn lies 0.22 Å along the normal and 0.09 Å sideways from a site of Mo, with 1 O at 2.05 Å, 4 Se at 2.53 (×2), 2.63 and 2.65 Å and 2 Mo at 3.23 Å. From it, that site's other neighbours are 1 Se at 3.03 Å. One O lies 0.79 Å inwards and 0.15 Å sideways from a site of Se, with 2 Mo at 2.00 Å and 1 Zn at 2.05 Å. The two sites are 2.52 Å apart. The Zn and the O are 2.05 Å apart. Its moments are opposed (a broken-symmetry state), so this isn't a true gap between multiplets."}, {"higher_by_eV": {"HSE06": 0.23}, "net_spin_μB": 0, "structure": "One Zn lies 0.53 Å along the normal and 0.26 Å sideways from a site of Mo, with 4 Se at 2.45 and 2.49 (×3) Å and 3 Mo at 3.13 (×2) and 3.30 Å. From it, that site's other neighbours are 1 Se at 3.21 Å. One O lies 0.77 Å inwards and 0.26 Å sideways from a site of Se, with 2 Mo at 1.87 and 2.02 Å. The two sites are 2.52 Å apart. The sheet bends by 0.1 Å across the cell. The Zn and the O are 2.46 Å apart."}]}], "lowest_neutral_shapes_of_the_search": [{"method": "r²SCAN+rVV10, roughly, in the small cell", "above_the_lowest_eV": 0.0, "net_spin_μB": 2, "structure": "One Zn lies 0.72 Å along the normal and 0.21 Å sideways from a site of Mo, with 1 O at 1.97 Å, 3 Se at 2.42 (×2) and 2.59 Å and 2 Mo at 3.24 Å. From it, that site's other neighbours are 2 Se at 3.23 and 3.39 Å. One O lies 0.75 Å inwards and 0.17 Å sideways from a site of Se, with 1 Zn at 1.97 Å and 2 Mo at 2.02 Å. The two sites are 2.53 Å apart. The Zn and the O are 1.97 Å apart."}, {"method": "r²SCAN+rVV10, roughly, in the small cell", "above_the_lowest_eV": 0.01, "net_spin_μB": 2, "structure": "One Zn lies 0.62 Å along the normal and 0.20 Å sideways from a site of Mo, with 4 Se at 2.42 (×2), 2.45 and 2.51 Å and 2 Mo at 3.19 and 3.29 Å. From it, that site's other neighbours are 1 Se at 3.22 Å. One O lies 0.68 Å inwards and 0.29 Å sideways from a site of Se, with 2 Mo at 1.90 and 2.01 Å. The two sites are 2.53 Å apart. The Zn and the O are 2.73 Å apart."}, {"method": "r²SCAN+rVV10, roughly, in the small cell", "above_the_lowest_eV": 0.11, "net_spin_μB": 0, "structure": "One Zn lies 0.96 Å along the normal and 0.18 Å sideways from a site of Mo, with 1 O at 1.94 Å, 3 Se at 2.38 (×2) and 2.84 Å and 1 Mo at 3.29 Å. From it, that site's other neighbours are 2 Se at 3.27 and 3.61 Å. One O lies 0.75 Å inwards and 0.19 Å sideways from a site of Se, with 1 Zn at 1.94 Å and 2 Mo at 2.02 Å. The two sites are 2.53 Å apart. The Zn and the O are 1.95 Å apart."}, {"method": "r²SCAN+rVV10, roughly, in the small cell", "above_the_lowest_eV": 0.17, "net_spin_μB": 0, "structure": "One Zn lies 0.51 Å along the normal and 0.12 Å sideways from a site of Mo, with 5 Se at 2.44, 2.46, 2.49, 2.57 and 2.86 Å and 1 Mo at 3.23 Å. One O lies 0.62 Å inwards and 0.32 Å sideways from a site of Se, with 2 Mo at 1.91 and 2.00 Å. The two sites are 2.53 Å apart. The Zn and the O are 2.84 Å apart."}], "run_times": ["r²SCAN+rVV10 single point in our DFT code (48 atoms): 16 s on 4 vCPUs (AMD EPYC).", "r²SCAN+rVV10 rough relaxations of the search, up to eight in turn, in our DFT code, 28 runs (48 atoms): 66 to 1,395 s each on 4 vCPUs (AMD EPYC 9755).", "relaxations with a learned potential, and not DFT (48 atoms): 13 s on one shared H100.", "r²SCAN+rVV10 single point in our DFT code, 6 runs (108 atoms): 47 to 389 s each on 16 vCPUs (AMD EPYC, AMD EPYC 9755, AMD EPYC 9845).", "r²SCAN+rVV10 relaxation in our DFT code, 20 runs (108 atoms): 169 to 761 s each on 16 vCPUs (AMD EPYC 9755, Intel Xeon 6975P-C).", "HSE06 single point in our DFT code (108 atoms): 20 s on one H200.", "HSE06 relaxation in our DFT code, 22 runs (108 atoms): 17 to 77 s each on one H100.", "HSE06 search for a lower electronic state in our DFT code, 6 runs (108 atoms): 69 to 86 s each on one H100.", "r²SCAN+rVV10 search for a lower electronic state in our DFT code, 9 runs (108 atoms): 696 to 5,376 s each on 16 vCPUs (AMD EPYC 9755).", "screened hybrid single point in our DFT code (108 atoms): 43 s on one H200.", "screened hybrid single point with a search for a lower electronic state in our DFT code, 4 runs (108 atoms): 144 to 214 s each on one H100.", "rev-vdW-DF2 single point in our DFT code (108 atoms): 37 s on 16 vCPUs (AMD EPYC).", "rev-vdW-DF2 relaxation with a search for a lower electronic state in our DFT code, 4 runs (108 atoms): 542 to 785 s each on 16 vCPUs (AMD EPYC 9755).", "r²SCAN+rVV10 spin–orbit single point in our DFT code (108 atoms): 20 s on one H200.", "r²SCAN+rVV10 spin–orbit single point with a search for a lower electronic state in our DFT code, 4 runs (108 atoms): 69 to 81 s each on one H100."]}